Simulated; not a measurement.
{"formula": "Mg2TiIn4", "space_group": "I4/mmm", "property": "Bader charges", "method": {"name": "r²SCAN, with Bader's analysis of the density", "program": "our DFT code", "known_error": "In our tests on over 100 crystals, our DFT code's and VASP's mean charges of an element differed by 0.01 e in the median, and by about 0.3 e at most, in perchlorates, where our DFT code's match a calculation with all the electrons."}, "notes": ["A Bader charge is not an oxidation state: in a salt it's usually smaller, and in an alloy it also counts how the atoms share the space.", "Our own script averages the atoms' charges, and gives any maximum of the density on a bond between two like atoms of a non-metal or metalloid to those atoms.", "Electrons between the atoms, as in an electride, count as an atom's unless the density has a maximum there."], "values": {"mean_charges_e": {"Mg": 1.48, "Ti": 0.94, "In": -0.98}, "mean_basin_volumes_Å3": {"Mg": 7.2, "Ti": 14.5, "In": 32.5}}, "structure": {"cell": {"a": 6.261, "c": 8.112}, "sites": [["Mg", "4c", 0, 0.5, 0], ["Ti", "2a", 0, 0, 0], ["In", "8f", 0.25, 0.25, 0.25]], "relaxed_in": "r²SCAN", "starting_structure": "a calculated one from the Alexandria database"}, "ground_state": {"method": "r²SCAN", "program": "our DFT code", "energy_above_hull_meV_per_atom": 22, "magnetic_order": "none"}, "run_times": {"this_property": ["Our DFT code, r²SCAN single point with Bader charges (7 atoms, 8×8×8 k-mesh): 15 s on 4 vCPUs (AMD EPYC)."]}}